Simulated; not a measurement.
{"formula": "Y2VGa6", "space_group": "P-3m1", "property": "magnetic moments under pressure", "method": {"name": "r²SCAN, from cells of slightly less and more volume with the shape and atoms relaxed, at 0 K", "program": "dft", "known_error": "In our tests of r²SCAN on three strongly magnetic metals, the net moment's fall with pressure was within 12% of the measured one in two of them, but three times too small in YFe₂, and in 29 crystals whose d ln m/d ln V was 1 or more, another meta-GGA found no magnetic order in half, and typically differed by a factor of two in the rest."}, "notes": ["The remaining notes are on the crystal's structure and ground state.", "r²SCAN can give a metal moments that are too large, or that the real one lacks, and can choose the wrong order."], "caution": "The crystal's structure or ground state is in some doubt; see the notes after the results.", "values": {"log_moment_slope_with_log_volume": 0.92, "hydrostatic_bulk_modulus_GPa": 86.2}, "structure": {"cell": {"a": 5.86, "c": 5.641}, "sites": [["Y", "2d", "1/3", "2/3", 0.1552], ["V", "1a", 0, 0, 0], ["Ga", "6i", 0.1803, 0.8197, 0.6712]], "relaxed_in": "r²SCAN", "starting_structure": "a calculated one from the Alexandria database"}, "ground_state": {"method": "r²SCAN", "program": "dft", "energy_above_hull_meV_per_atom": 99, "magnetic_order": "antiferromagnetic"}, "notes_on_the_results": {"notes": ["With 2% less and more volume (steps of 0.02 in ln V), and the shape and atoms relaxed, in the same magnetic order, the pressure changes by +1.80 and −1.65 GPa, which is a bulk modulus of 86.2 GPa. Each 1% of volume changes a by 0.36% and c by 0.29%.", "The integral of the spin density's size, which is 0.37 μB per atom, changes by −1.86% when squeezed and by +1.80% when stretched, so d ln m/d ln V is 0.92.", "The remaining notes are on the crystal's structure and ground state.", "A non-collinear magnetic order, of which none was calculated, is likely to be lower.", "In its magnetic order, a distortion strains the crystal by up to 0.3% and shifts atoms by up to 0.01 Å, which is averaged out in the structure that is given."]}, "run_times": {"this_property": ["r²SCAN relaxation in a fixed cell, 7 runs (18 atoms, 288 k-points, spin-polarised): from 44 s (1 step) to 1.9 min (3 steps) on 16 vCPUs (Intel Xeon), summing to 10 min."]}}